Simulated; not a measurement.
{"formula": "KZnB3O6", "space_group": "P-1", "property": "Raman spectrum", "method": {"name": "harmonic modes at Γ, from force constants, Born charges and Raman tensors by perturbation theory in r²SCAN, with Placzek's formula for a powder's areas at 532 nm and 300 K, off resonance", "program": "The DFT code, with our own scripts for the modes, their symmetries and their areas", "known_error": "In our tests on 40 insulators, half of 110 measured Raman lines were met within 1.4%, and nine in ten within 7%; the line of largest area was the one that is measured strongest in 8 of 10 crystals (whose spectra we took from memory), and no efficiency was set against a measured one."}, "notes": ["Strongest means of largest area. Widths aren't calculated, and a narrow line may stand taller.", "Only a few kinds of bond are examined in naming a mode's motion, so it may also stretch others.", "The remaining notes are on the crystal's structure and ground state.", "The gap in r²SCAN is typically 20 to 30% too narrow, by our tests."], "caution": "Some of these results are doubtful; see the notes after them.", "structure": {"cell": {"a": 6.737, "b": 6.927, "c": 7.058, "alpha": 63.16, "beta": 72.05, "gamma": 68.97}, "sites": [["K", "2i", 0.2413, 0.2049, 0.4212], ["Zn", "2i", 0.1733, 0.8522, 0.1284], ["B", "2i", 0.2033, 0.3165, 0.8331], ["B", "2i", 0.2555, 0.6805, 0.5662], ["B", "2i", 0.4039, 0.5055, 0.9057], ["O", "2i", 0.1292, 0.1389, 0.8815], ["O", "2i", 0.1761, 0.4931, 0.6342], ["O", "2i", 0.2198, 0.8513, 0.3798], ["O", "2i", 0.3032, 0.3276, 0.9675], ["O", "2i", 0.3585, 0.5832, 0.0841], ["O", "2i", 0.3617, 0.6862, 0.7013]], "relaxed_in": "r²SCAN", "starting_structure": "a measured one from the Crystallography Open Database"}, "values": {"lines_allowed_by_symmetry": 33, "strongest_line_cm-1": 767, "strongest_line_percent_of_area": 10, "strongest_line_efficiency_1e-9_per_cm_per_sr": 5.7, "total_efficiency_1e-9_per_cm_per_sr": 60, "lines": [{"frequency_cm-1": 68, "symmetry": "Ag", "area_percent_of_strongest": 55, "kinetic_energy_and_motion": "O 50%, Zn 23%, K 16%"}, {"frequency_cm-1": 86, "symmetry": "Ag", "area_percent_of_strongest": 24, "kinetic_energy_and_motion": "O 37%, Zn 27%, K 26%"}, {"frequency_cm-1": 112, "symmetry": "Ag", "area_percent_of_strongest": 42, "kinetic_energy_and_motion": "K 43%, Zn 28%, O 28%"}, {"frequency_cm-1": 122, "symmetry": "Ag", "area_percent_of_strongest": 48, "kinetic_energy_and_motion": "O 66%, K 27%; bends B₆O₁₂ groups"}, {"frequency_cm-1": 129, "symmetry": "Ag", "area_percent_of_strongest": 60, "kinetic_energy_and_motion": "K 68%, O 24%"}, {"frequency_cm-1": 141, "symmetry": "Ag", "area_percent_of_strongest": 43, "kinetic_energy_and_motion": "O 50%, K 36%"}, {"frequency_cm-1": 151, "symmetry": "Ag", "area_percent_of_strongest": 49, "kinetic_energy_and_motion": "K 62%, O 24%"}, {"frequency_cm-1": 167, "symmetry": "Ag", "area_percent_of_strongest": 41, "kinetic_energy_and_motion": "O 57%, Zn 36%"}, {"frequency_cm-1": 184, "symmetry": "Ag", "area_percent_of_strongest": 24, "kinetic_energy_and_motion": "O 48%, Zn 40%"}, {"frequency_cm-1": 198, "symmetry": "Ag", "area_percent_of_strongest": 82, "kinetic_energy_and_motion": "O 48%, Zn 28%"}, {"frequency_cm-1": 214, "symmetry": "Ag", "area_percent_of_strongest": 27, "kinetic_energy_and_motion": "O 86%; bends B₆O₁₂ groups"}, {"frequency_cm-1": 253, "symmetry": "Ag", "area_percent_of_strongest": 54, "kinetic_energy_and_motion": "Zn 64%, O 30%"}, {"frequency_cm-1": 299, "symmetry": "Ag", "area_percent_of_strongest": 7, "kinetic_energy_and_motion": "O 78%, B 18%; bends B₆O₁₂ groups"}, {"frequency_cm-1": 377, "symmetry": "Ag", "area_percent_of_strongest": 21, "kinetic_energy_and_motion": "O 77%, B 16%; bends B₆O₁₂ groups"}, {"frequency_cm-1": 432, "symmetry": "Ag", "area_percent_of_strongest": 28, "kinetic_energy_and_motion": "O 96%; bends B₆O₁₂ groups"}, {"frequency_cm-1": 462, "symmetry": "Ag", "area_percent_of_strongest": 37, "kinetic_energy_and_motion": "O 90%; bends B₆O₁₂ groups"}, {"frequency_cm-1": 533, "symmetry": "Ag", "area_percent_of_strongest": 12, "kinetic_energy_and_motion": "O 74%, B 19%; bends B₆O₁₂ groups"}, {"frequency_cm-1": 587, "symmetry": "Ag", "area_percent_of_strongest": 62, "kinetic_energy_and_motion": "O 73%, B 25%; bends B₆O₁₂ groups"}, {"frequency_cm-1": 617, "symmetry": "Ag", "area_percent_of_strongest": 6, "kinetic_energy_and_motion": "O 89%; bends B₆O₁₂ groups"}, {"frequency_cm-1": 625, "symmetry": "Ag", "area_percent_of_strongest": 3, "kinetic_energy_and_motion": "O 71%, B 27%; bends B₆O₁₂ groups"}, {"frequency_cm-1": 674, "symmetry": "Ag", "area_percent_of_strongest": 17, "kinetic_energy_and_motion": "B 83%, O 17%; stretches B–O antisymmetrically"}, {"frequency_cm-1": 692, "symmetry": "Ag", "area_percent_of_strongest": 5, "kinetic_energy_and_motion": "B 84%, O 16%; bends B₆O₁₂ groups"}, {"frequency_cm-1": 741, "symmetry": "Ag", "area_percent_of_strongest": 4, "kinetic_energy_and_motion": "B 70%, O 30%; bends B₆O₁₂ groups"}, {"frequency_cm-1": 767, "symmetry": "Ag", "area_percent_of_strongest": 100, "kinetic_energy_and_motion": "O 96%; bends B₆O₁₂ groups"}, {"frequency_cm-1": 853, "symmetry": "Ag", "area_percent_of_strongest": 46, "kinetic_energy_and_motion": "O 79%, B 20%; stretches B–O"}, {"frequency_cm-1": 932, "symmetry": "Ag", "area_percent_of_strongest": 3, "kinetic_energy_and_motion": "O 91%; stretches B–O"}, {"frequency_cm-1": 956, "symmetry": "Ag", "area_percent_of_strongest": 2, "kinetic_energy_and_motion": "O 62%, B 38%; stretches B–O"}, {"frequency_cm-1": 1089, "symmetry": "Ag", "area_percent_of_strongest": "<1", "kinetic_energy_and_motion": "O 71%, B 29%; stretches B–O antisymmetrically"}, {"frequency_cm-1": 1139, "symmetry": "Ag", "area_percent_of_strongest": 48, "kinetic_energy_and_motion": "B 82%, O 18%; stretches B–O"}, {"frequency_cm-1": 1223, "symmetry": "Ag", "area_percent_of_strongest": 12, "kinetic_energy_and_motion": "B 63%, O 36%; stretches B–O antisymmetrically"}, {"frequency_cm-1": 1331, "symmetry": "Ag", "area_percent_of_strongest": 41, "kinetic_energy_and_motion": "B 67%, O 33%; stretches B–O"}, {"frequency_cm-1": 1393, "symmetry": "Ag", "area_percent_of_strongest": 15, "kinetic_energy_and_motion": "B 72%, O 28%; stretches B–O"}, {"frequency_cm-1": 1471, "symmetry": "Ag", "area_percent_of_strongest": 32, "kinetic_energy_and_motion": "B 74%, O 26%; stretches B–O"}], "optical_modes_by_where_symmetry_allows_them": {"Raman": "33Ag", "infrared": "30Au"}, "mean_electronic_permittivity": 2.47}, "ground_state": {"method": "r²SCAN", "program": "dft", "energy_above_hull_meV_per_atom": 6, "magnetic_order": "none"}, "notes_on_the_results": {"notes": ["The line at 198 cm⁻¹ is 82% as strong as the strongest, so a small error could make them change places.", "In the vibration at 767 cm⁻¹, with the largest move of an atom taken as 0.1 Å, the first-order changes of length include −0.02 to +0.06 Å for B–O (1.33 to 1.51 Å long, and changing most at 1.45), 0.00 to +0.03 Å for Zn–O (1.89 to 2.04 Å long, and changing most at 1.89) and −0.08 to 0.00 Å for K–O (2.65 to 3.16 Å long, and changing most at 2.85).", "For the three strongest lines, the sites with at least 15% of the kinetic energy are: O2 (33%), O4 (31%) and O6 (29%) in the Ag line at 767 cm⁻¹; Zn (28%) in the Ag line at 198 cm⁻¹; O1 (30%), B1 (18%) and O3 (17%) in the Ag line at 587 cm⁻¹. An element's sites are numbered in the structure's order.", "A separate calculation of its harmonic spectrum, by frozen waves, found no imaginary mode at its own wavevectors."]}, "run_times": {"this_property": ["r²SCAN DFPT Γ-point phonons, permittivity and Born charges with their ground state (22 atoms, 48 k-points, further k-points of its own for the field's response): 53 s on 16 vCPUs (AMD EPYC).", "r²SCAN DFPT Raman tensors and χ⁽²⁾ with their ground state (22 atoms, 3×3×3 k-mesh, further k-points of its own for the field's response): 78 s on 16 vCPUs (Intel Xeon).", "Together these used 35 vCPU-minutes."]}}